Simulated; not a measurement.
{"formula": "SrLaZn", "space_group": "I4mm", "property": "a calculation that gave no result", "of": {"calculation": "the spins' linear response", "settings": {"transition": "Curie", "functional": "r2SCAN"}}, "method": {"name": "the spins' linear response, for the crystal as relaxed in r²SCAN", "program": "dft"}, "caution": "The crystal's structure or ground state is in some doubt; see the notes after the results.", "structure": {"cell": {"a": 3.821, "c": 14.088}, "sites": [["Sr", "2a", 0, 0, 0], ["La", "2a", 0, 0, 0.261], ["Zn", "2a", 0, 0, 0.644]], "relaxed_in": "r²SCAN", "starting_structure": "a calculated one from the Alexandria database"}, "ground_state": {"method": "r²SCAN", "program": "dft", "energy_above_hull_meV_per_atom": 70, "magnetic_order": "ferromagnetic", "kind_of_order_is_decided_in_this_method": false}, "notes_on_the_results": {"notes": ["The calculation in r²SCAN gave no ordering temperature. The response couldn't be completed, as happens where a moment dies on the finer mesh or the state is unstable, so there are no values.", "The remaining notes are on the crystal's structure and ground state.", "The magnetic order is undecided, since a rougher run with opposed spins, which are slight within the atomic spheres, ended near or below parallel spins and wasn't followed up. DFT often gives a metal weak moments that the real one lacks, so this one's may not be real."]}, "run_times": {"this_calculation": ["r²SCAN single point (3 atoms, 147 k-points, spin-polarised, light settings): 7 s on 4 vCPUs (Intel Xeon).", "r²SCAN single point with exchange couplings, stopped by an error (3 atoms, 1,125 k-points, spin-polarised): 1.8 min on 16 vCPUs (Intel Xeon).", "Together these used 30 vCPU-minutes."]}}